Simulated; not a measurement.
{"formula": "CuIn3P2Te2", "space_group": "P-4m2", "property": "point defect", "of": {"defect": "P vacancy"}, "method": {"name": "HSE06 supercell at one k-point, with the atoms held where r²SCAN+rVV10 left them after a search in PBEsol, and corrected for its size", "program": "VASP 6.6.1, with our DFT code for the band gap and the permittivities, and pydefect 0.10.1 for the correction", "known_error": "Seven anion vacancies' levels were 0.5 eV from measured ones on average."}, "notes": ["The remaining notes are on the crystal's structure and ground state.", "The ground state's two gaps alone don't show whether spin–orbit coupling has inverted the bands.", "r²SCAN+rVV10 puts Cu's and Ag's filled d levels too high, so such a compound's gap is typically 0.6 to 1.1 eV too narrow, and can close.", "With spin–orbit coupling a gap in r²SCAN+rVV10 is usually too narrow, unless the bands are inverted, so it needn't be nearer the real one than the gap without."], "caution": "Some of these results are doubtful; see the notes after them.", "structure": {"cell": {"a": 4.262, "c": 12.137}, "sites": [["Cu", "1a", 0, 0, 0], ["In", "1d", 0, 0, 0.5], ["In", "2f", 0.5, 0.5, 0.2639], ["P", "2g", 0, 0.5, 0.3817], ["Te", "2g", 0, 0.5, 0.8845]], "relaxed_in": "r²SCAN+rVV10", "starting_structure": "a calculated one, made by putting other elements into a structure from the Materials Project or the Crystallography Open Database and relaxing it with the learned potential PET-OMat"}, "values": {"host_band_gap_eV": 0.8, "further_charges_may_be_stable": true}, "ground_state": {"method": "r²SCAN+rVV10", "program": "our DFT code", "energy_above_hull_meV_per_atom": 12, "magnetic_order": "none"}, "notes_on_the_results": {"notes": ["Charges from +3 to −3 were calculated, in a supercell of 48 atoms whose images lie 9.5 Å apart. There, at one mean-value k-point, away from Γ, VASP relaxed 18 defect structures with PBEsol, and then, with r²SCAN+rVV10, the best at each charge that the defect held. A relaxation stops, often at its first step in the second functional, once it is predicted to gain under 4 meV more in the first or 8 meV in the second, and that gain is counted. One that runs out of steps may have up to 50 meV left. The size correction (after Kumagai and Oba) uses a static permittivity of 12.0 to 12.2 by axis, from our DFT code's perturbation theory with r²SCAN. That functional gives this crystal a direct gap of only 0.32 eV, so the permittivity is a rough one, from a coarse k-mesh that avoids the points of high symmetry.", "VASP then ran HSE06 on five of the defect's structures and on the perfect cell, with the atoms held. Those are the states that were stable in r²SCAN or might become so, and the hybrid hasn't tested any other charge. The valence-band top is the perfect cell's highest level, moved by r²SCAN's step from its k-point to the true top, and the gap of 0.8 eV is HSE06's by our DFT code. These values leave out spin–orbit coupling, which narrows the ground state's gap by 0.12 eV.", "As the Fermi level rises through the gap, the defect's charge goes from +1 to −1. (+1/−1) lies 0.37 eV above the valence-band top and 0.44 eV below the conduction-band bottom. It takes more than one electron at once (negative U), and there the charge 0 lies 0.24 eV higher.", "Counting from the valence-band top, the study from r²SCAN+rVV10's energies, in the same gap, has (0/−1) shallow, about 0.043 eV from the valence-band top by a hydrogen-like model. Not all of that study's levels are settled.", "At a charge of +1, its 4 nearest In (at first 2.57 Å away) move by up to 0.3 Å outwards and 0.4 Å inwards. At a charge of −1, its 4 nearest In (at first 2.57 Å away) move about 0.35 Å inwards.", "The study in r²SCAN has these doubts, which the hybrid hasn't tested. With the Fermi level at the valence-band top, Te on P's site and a distant vacancy of Te together cost 1.2 eV less, so there this vacancy may turn into such a pair."]}, "run_times": {"this_property": ["Our DFT code, r²SCAN single point, 2 runs (8 atoms): 10 s (50 k-points) and 14 s (243 k-points) on 4 vCPUs (AMD EPYC).", "Our DFT code, r²SCAN single point with band energies, 4 runs (8 atoms): from 10 s (147 k-points, bands at 4 k-points) to 25 s (100 k-points, bands at 78 k-points) on 4 vCPUs (AMD EPYC), summing to 58 s.", "Our DFT code, HSE06 single point with band energies (8 atoms, 147 k-points, bands at 3 k-points): 2.2 min on 16 vCPUs (AMD EPYC).", "Our DFT code, HSE06 single point (8 atoms, 147 k-points): 69 s on 16 vCPUs (AMD EPYC).", "Our DFT code, r²SCAN DFPT permittivity and Born charges with their ground state (8 atoms, 36 k-points): 4.1 min on 4 vCPUs (AMD EPYC).", "Our DFT code, r²SCAN DFPT Γ-point phonons with their ground state (8 atoms, 36 k-points): 12 min on 4 vCPUs (AMD EPYC).", "pydefect, finite-size charge corrections, 22 runs: 2 to 3 s each on 4 vCPUs, summing to 45 s.", "Its runs, timed or not, include those on the perfect crystal, and the semilocal search for the defect's structures."]}}